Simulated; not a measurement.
{"formula": "Sr2AlVO6", "space_group": "Fm-3m", "property": "elastic stiffness", "method": {"name": "r²SCAN, from the stresses under strains of about 1% with the atoms relaxed, at 0 K", "program": "dft", "known_error": "In our tests of r²SCAN on semiconductors and insulators without moments, the bulk modulus was typically 6% from the measured one (167 crystals), and the shear modulus 4%, mostly too high (57)."}, "notes": ["The constants are the independent ones, in Voigt's notation.", "The first three moduli are a polycrystal's, as Hill's means of Reuss's and Voigt's bounds, and they give the sound speeds and the Debye temperature. The hydrostatic bulk modulus is a single crystal's, in the limit of zero pressure. The minimum conductivity is Cahill's estimate of what vibrations alone would carry in the same solid fully disordered, at high temperature, and isn't the crystal's.", "An elastically stable crystal can still have unstable vibrations.", "The remaining notes are on the crystal's structure and ground state.", "The gap in r²SCAN is typically 20 to 30% too narrow, by our tests."], "structure": {"cell": {"a": 7.591}, "sites": [["Sr", "8c", 0.25, 0.25, 0.25], ["Al", "4a", 0, 0, 0], ["V", "4b", 0.5, 0.5, 0.5], ["O", "24e", 0.252, 0, 0]], "relaxed_in": "r²SCAN", "starting_structure": "a calculated one from the Open Quantum Materials Database"}, "values": {"bulk_modulus_GPa": 191, "shear_modulus_GPa": 125, "young_modulus_GPa": 307, "poisson_ratio": 0.23, "elastically_stable": true, "elastic_constants_GPa": {"C11": 317, "C12": 128, "C44": 150}, "density_g_per_cm3": 5.3, "hydrostatic_bulk_modulus_GPa": 191, "bulk_modulus_bounds_GPa": [191, 191], "shear_modulus_bounds_GPa": [121, 128], "universal_anisotropy_index": 0.26, "bulk_over_shear_modulus": 1.53, "young_moduli_along_x_y_z_GPa": [243, 243, 243], "linear_compressibilities_along_x_y_z_per_TPa": [1.75, 1.75, 1.75], "longitudinal_sound_speed_km_per_s": 8.2, "transverse_sound_speed_km_per_s": 4.85, "mean_sound_speed_km_per_s": 5.37, "debye_temperature_K": 720, "minimum_lattice_thermal_conductivity_W_per_m_K": 2.0}, "ground_state": {"method": "r²SCAN", "program": "dft", "energy_above_hull_meV_per_atom": 78, "magnetic_order": "none"}, "run_times": {"this_property": ["r²SCAN relaxation in a fixed cell for the elastic constants, 2 runs (10 atoms, 6×6×6 k-mesh, 4 steps): 24 s each on 4 vCPUs (Intel Xeon)."]}}